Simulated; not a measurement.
{"formula": "AlPSe3S", "space_group": "P1", "property": "phonon spectrum", "method": {"name": "harmonic phonons by finite displacements in r²SCAN+rVV10", "program": "The DFT code for the forces and phonopy 4.13 for the dynamical matrices, with our own scripts for the force constants, their interpolation and the sums", "known_error": "In our tests of r²SCAN on insulators without moments, the highest optical frequency at Γ, without any longitudinal shift, was typically 1.3% from the measured one (91 crystals) and the entropy at 298 K 1.2% (62), with nine in ten within about 6 and 4%, but one soft polar mode was 30% too low. Those tests had phonopy's usual interpolation, and not this one, which hasn't been tested against measurement. It's least sure for the softest sound waves, which it can make too stiff or too soft, and so for the displacements, above all in layers, chains or molecules."}, "notes": ["The force constants are from frozen waves at 8 distinct wavevectors, on a superlattice that is at least 11 Å across.", "The LO–TO splitting is from Born charges and ε∞ found by perturbation theory with r²SCAN.", "The optical frequencies at Γ are without the shift of the longitudinal modes.", "The sums over the modes are given whether or not the crystal survives to each temperature, and leave out anharmonicity and thermal expansion.", "An instability between the calculated wavevectors could be missed, as could a weak one to a uniform strain.", "The Debye temperature is that of a Debye spectrum with the same mean frequency, and can lie far from the usual one, which rests on the sound waves.", "Wavevectors q are in the reciprocal axes of the conventional cell.", "The remaining notes are on the crystal's structure and ground state.", "The gap in r²SCAN+rVV10 is typically 20 to 30% too narrow, by our tests."], "structure": {"cell": {"a": 5.7, "b": 5.774, "c": 6.051, "alpha": 61.62, "beta": 62.75, "gamma": 89.98}, "sites": [["Al", "1a", 0, 0, 0], ["P", "1a", 0.7588, 0.2481, 0.5092], ["Se", "1a", 0.1212, 0.1493, 0.2516], ["Se", "1a", 0.4078, 0.8826, 0.7619], ["Se", "1a", 0.6384, 0.5944, 0.2527], ["S", "1a", 0.8559, 0.345, 0.7494]], "relaxed_in": "r²SCAN+rVV10", "starting_structure": "a calculated one from the Open Quantum Materials Database"}, "values": {"has_imaginary_modes": false, "highest_frequency_cm-1": 537, "optical_frequencies_at_gamma_cm-1": [67, 80, 112, 149, 161, 171, 181, 223, 268, 310, 363, 403, 420, 440, 510], "highest_longitudinal_frequency_at_gamma_cm-1": 529, "frequencies_at_zone_boundary_cm-1": {"q = (0, 1/2, 1/2)": [39, 51, 65, 76, 90, 115, 141, 143, 161, 181, 232, 262, 316, 389, 402, 432, 451, 529], "q = (1/2, 0, 1/2)": [42, 46, 75, 84, 94, 107, 135, 146, 166, 179, 224, 268, 310, 361, 415, 437, 465, 531], "q = (0, 1/2, 0)": [43, 56, 68, 79, 89, 108, 131, 144, 170, 185, 220, 273, 311, 386, 398, 428, 467, 523], "q = (1/2, 0, 0)": [47, 51, 73, 80, 91, 108, 118, 148, 165, 184, 226, 272, 326, 361, 413, 435, 465, 516], "q = (0, 0, 1/2)": [54, 69, 91, 93, 98, 115, 128, 139, 153, 162, 227, 269, 331, 356, 395, 450, 485, 537], "q = (1/2, 1/2, 0)": [58, 67, 72, 75, 86, 108, 124, 138, 175, 188, 226, 272, 314, 374, 421, 436, 453, 528], "q = (1/2, 1/2, 1/2)": [61, 64, 69, 75, 84, 110, 118, 142, 167, 187, 240, 266, 313, 381, 418, 437, 459, 521]}, "dispersion_cm-1": {"(ζ, 0, 0)": {"ζ = 0": [0, 0, 0, 67, 81, 112, 151, 161, 173, 181, 223, 268, 327, 364, 416, 421, 453, 512], "ζ = 1/8*": [20, 23, 33, 68, 80, 111, 146, 159, 171, 183, 224, 269, 327, 363, 413, 425, 455, 513], "ζ = 1/4*": [36, 41, 62, 71, 80, 108, 134, 153, 170, 184, 225, 270, 327, 362, 412, 430, 459, 515], "ζ = 3/8*": [44, 50, 72, 77, 88, 105, 124, 150, 167, 184, 225, 271, 326, 361, 412, 434, 463, 516], "ζ = 1/2": [47, 51, 73, 80, 91, 108, 118, 148, 165, 184, 226, 272, 326, 361, 413, 435, 465, 516]}, "(0, ζ, 0)": {"ζ = 0": [0, 0, 0, 68, 80, 112, 151, 161, 171, 181, 224, 269, 314, 380, 403, 431, 451, 512], "ζ = 1/8*": [19, 24, 33, 69, 81, 109, 146, 160, 171, 183, 222, 270, 313, 381, 402, 430, 454, 513], "ζ = 1/4*": [33, 44, 57, 74, 82, 103, 137, 156, 171, 185, 220, 271, 312, 382, 400, 430, 461, 517], "ζ = 3/8*": [41, 54, 64, 82, 87, 103, 131, 149, 170, 185, 220, 272, 312, 385, 398, 429, 466, 521], "ζ = 1/2": [43, 56, 68, 79, 89, 108, 131, 144, 170, 185, 220, 273, 311, 386, 398, 428, 467, 523]}, "(0, 0, ζ)": {"ζ = 0": [0, 0, 0, 67, 80, 113, 152, 162, 174, 181, 224, 270, 335, 363, 403, 436, 440, 514], "ζ = 1/8*": [26, 27, 34, 68, 80, 112, 147, 161, 169, 183, 223, 270, 334, 361, 401, 438, 448, 517], "ζ = 1/4*": [45, 51, 64, 75, 82, 112, 138, 155, 162, 180, 222, 270, 333, 359, 398, 444, 464, 524], "ζ = 3/8*": [53, 66, 82, 86, 92, 113, 130, 146, 155, 169, 225, 269, 332, 357, 396, 448, 479, 533], "ζ = 1/2": [54, 69, 91, 93, 98, 115, 128, 139, 153, 162, 227, 269, 331, 356, 395, 450, 485, 537]}}, "density_of_states": {"bin_width_cm-1": 40, "percent_of_modes": [1, 19, 14, 10, 11, 6, 6, 4, 2, 6, 9, 6, 1, 5]}, "mean_frequency_cm-1": 227, "mean_frequency_by_element_cm-1": {"Al": 311, "P": 380, "Se": 142, "S": 248}, "debye_temperature_of_the_mean_frequency_K": 436, "widest_gap_cm-1": 37, "branch_groups": [{"branches": 10, "range_cm-1": [0, 189], "kinetic_energy_percent": {"Se": 73, "S": 15}}, {"branches": 1, "range_cm-1": [219, 240], "kinetic_energy_percent": {"Se": 47, "S": 36, "Al": 16}}, {"branches": 1, "range_cm-1": [262, 273], "kinetic_energy_percent": {"Se": 49, "S": 34, "P": 15}}, {"branches": 1, "range_cm-1": [310, 339], "kinetic_energy_percent": {"Al": 68, "Se": 22}}, {"branches": 4, "range_cm-1": [356, 485], "kinetic_energy_percent": {"P": 41, "Al": 36, "Se": 13, "S": 10}}, {"branches": 1, "range_cm-1": [510, 537], "kinetic_energy_percent": {"P": 60, "S": 35}}], "zero_point_energy_meV_per_atom": 42.2, "vibrational_free_energy_meV_per_atom": {"50 K": 42, "100 K": 38, "200 K": 20, "298 K": -8, "600 K": -132, "1000 K": -355}, "vibrational_entropy_J_per_K_mol_atoms": {"50 K": 4.2, "100 K": 11.2, "200 K": 22.5, "298 K": 30.8, "600 K": 47.0, "1000 K": 59.5}, "isochoric_heat_capacity_J_per_K_mol_atoms": {"50 K": 7.2, "100 K": 13.1, "200 K": 19.4, "298 K": 21.9, "600 K": 24.1, "1000 K": 24.6}, "isochoric_specific_heat_at_298_K_J_per_g_K": 0.402, "mean_on_site_force_constant_N_per_m": {"Al": 177, "P": 303, "Se": 137, "S": 156}, "rms_displacement_along_one_axis_at_298_K_Å": {"Al": 0.106, "P": 0.096, "Se": 0.115, "S": 0.115}, "rms_displacement_along_one_axis_at_0_K_Å": {"Al": 0.054, "P": 0.047, "Se": 0.047, "S": 0.056}, "rms_displacement_by_axis_at_298_K_Å": {"Al": {"a": 0.104, "b": 0.106, "c": 0.105}, "P": {"a": 0.096, "b": 0.099, "c": 0.095}, "Se": {"a": 0.104, "b": 0.117, "c": 0.123}, "S": {"a": 0.12, "b": 0.101, "c": 0.098}}}, "ground_state": {"method": "r²SCAN+rVV10", "program": "dft", "energy_above_hull_meV_per_atom": 10, "magnetic_order": "none"}, "notes_on_the_results": {"notes": ["For the interpolation, each force constant, apart from the dipoles' part, which is summed by Ewald's method, is shared among its pair's periodic images, with weights that fall as the seventh power of their distance, and the shares are then adjusted to meet Born and Huang's conditions of rotational invariance and zero stress. That leaves the modes at the superlattice's own wavevectors as they were calculated.", "The zone's boundary is listed only where a wave doubles the cell. The softest mode there has 71% of its kinetic energy on Se and 11% on S. Se moves furthest.", "The dispersion's lines are in the reciprocal axes of the conventional cell, and run from Γ up to the wave that doubles the primitive cell. A point with * is interpolated, which is least sure for the lowest branches, and can make a real mode imaginary, or an imaginary one real. At ζ = 0 the longitudinal modes have their shift for that direction."]}, "run_times": {"this_property": ["r²SCAN+rVV10 single point, 37 runs (6 atoms, 192 k-points): 27 to 62 s each on 4 vCPUs (Intel Xeon), summing to 22 min.", "r²SCAN+rVV10 single point, 126 runs (12 atoms, 96 k-points): 7 to 40 s each on 16 vCPUs, summing to 29 min.", "r²SCAN DFPT permittivity and Born charges with their ground state (6 atoms, 5×5×5 k-mesh, further k-points of its own for the field's response): 12 s on 16 vCPUs (AMD EPYC).", "phonopy, phonon spectrum and thermal properties from given force constants (6 atoms): 3 s on 4 vCPUs (Intel Xeon).", "phonopy, phonon spectrum and thermal properties from given force constants (6 atoms): 14 s on 1 vCPU (Intel Xeon).", "phonopy, phonon density of states from given force constants (6 atoms): 6 s on 1 vCPU (Intel Xeon).", "phonopy, phonon dispersion from given force constants (6 atoms): 1 s on 1 vCPU (Intel Xeon).", "Together these used 9.4 vCPU-hours."]}}